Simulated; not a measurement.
{"formula": "C9H6INO", "space_group": "P2_1/c", "property": "Bader charges", "method": {"name": "r²SCAN+rVV10, with Bader's analysis of the density", "program": "our DFT code", "known_error": "In our tests on over 100 crystals, our DFT code's and VASP's mean charges of an element differed by 0.01 e in the median, and by about 0.3 e at most, in perchlorates, where our DFT code's match a calculation with all the electrons."}, "notes": ["Sites are numbered by element in the order of the structure's list, and are given only where an element's atoms differ by 0.05 e or more.", "A Bader charge is not an oxidation state: in a salt it's usually smaller, and in an alloy it also counts how the atoms share the space.", "Our own script averages the atoms' charges, and gives any maximum of the density on a bond between two like atoms of a non-metal or metalloid to those atoms.", "The values leave out spin–orbit coupling.", "The remaining notes are on the crystal's structure and ground state.", "In a crystal of molecules, the gap in r²SCAN+rVV10 was typically 35 to 45% narrower than by G₀W₀ in our tests."], "structure": {"cell": {"a": 7.108, "b": 8.162, "c": 15.089, "beta": 112.15}, "sites": [["C", "4e", 0.1336, 0.1997, 0.417], ["C", "4e", 0.1503, 0.2122, 0.9967], ["C", "4e", 0.183, 0.5591, 0.8463], ["C", "4e", 0.1922, 0.0335, 0.4268], ["C", "4e", 0.2149, 0.2115, 0.5856], ["C", "4e", 0.2432, 0.7199, 0.8563], ["C", "4e", 0.2632, 0.5424, 0.019], ["C", "4e", 0.3158, 0.7076, 0.4473], ["C", "4e", 0.3275, 0.7077, 0.0285], ["H", "4e", 0.0782, 0.2546, 0.3465], ["H", "4e", 0.1123, 0.0834, 0.9929], ["H", "4e", 0.1297, 0.4989, 0.7771], ["H", "4e", 0.226, 0.2276, 0.1509], ["H", "4e", 0.241, 0.7084, 0.2953], ["H", "4e", 0.3676, 0.5818, 0.4536], ["O", "4e", 0.3094, 0.5155, 0.1796], ["N", "4e", 0.264, 0.0518, 0.5968], ["I", "4e", 0.4635, 0.659, 0.6575]], "relaxed_in": "r²SCAN+rVV10", "starting_structure": "a measured one from the Crystallography Open Database"}, "values": {"mean_charges_e": {"C": 0.06, "H": 0.08, "O": -0.62, "N": -0.66, "I": 0.24}, "charges_of_unlike_sites_e": {"C1": 0.0, "C2": 0.01, "C3": -0.02, "C4": 0.01, "C5": 0.45, "C6": -0.04, "C7": 0.38, "C8": -0.01, "C9": -0.23, "H1": 0.07, "H2": 0.07, "H3": 0.06, "H4": 0.12, "H5": 0.09, "H6": 0.07}, "mean_basin_volumes_Å3": {"C": 10.4, "H": 6.8, "O": 15.1, "N": 9.2, "I": 41.1}}, "ground_state": {"method": "r²SCAN+rVV10", "program": "our DFT code", "energy_above_hull_meV_per_atom": 395, "magnetic_order": "none"}, "run_times": {"this_property": ["Our DFT code, r²SCAN+rVV10 single point with Bader charges (72 atoms, 48 k-points): 69 s on 16 vCPUs (Intel Xeon)."]}}